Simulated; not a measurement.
{"formula": "Pb2(BO3)Br", "space_group": "P321", "property": "refractive index and optical absorption", "method": {"name": "r²SCAN with spin–orbit coupling, by independent particles, with the shift that would give HSE06's gap without the coupling, and without excitons, local fields or phonons", "program": "dft", "known_error": "In our tests it missed 15 measured gaps of compounds of Tl, Pb or Bi by 0.4 eV on average, mostly too low, and eight refractive indices were 4% too high."}, "notes": ["Each transition is smeared by 0.1 eV, which limits how well an onset is placed.", "In our tests on five halides of Tl or Pb, HSE06's gap with the coupling was 0.4 to 1.0 eV narrower than the measured one.", "The remaining notes are on the crystal's structure and ground state.", "The gap in r²SCAN is typically 20 to 30% too narrow, by our tests.", "With spin–orbit coupling a gap in r²SCAN is usually too narrow, so it needn't be nearer the real one than the gap without."], "structure": {"cell": {"a": 4.99, "c": 6.79}, "sites": [["Pb", "2d", "1/3", "2/3", 0.21], ["B", "1a", 0, 0, 0], ["O", "3e", 0.7238, 0, 0], ["Br", "1b", 0, 0, 0.5]], "relaxed_in": "r²SCAN", "starting_structure": "a calculated one from the Open Quantum Materials Database"}, "values": {"refractive_index_at_long_wavelengths": 2.04, "electronic_permittivity": 4.15, "refractive_index_at_589_nm": 2.12, "refractive_index_at_589_nm_by_polarisation": {"across c": 2.13, "along c": 2.1}, "birefringence_at_long_wavelengths": 0.024, "birefringence_at_589_nm": 0.03, "abbe_number": 17, "onset_of_direct_absorption_at_1_per_μm_eV": 4.0, "onset_above_band_gap_eV": 0.09, "onset_of_direct_absorption_at_10_per_μm_eV": 4.21, "direct_absorption_at_589_nm_per_μm": 0, "efficiency_of_an_ideal_solar_cell_0.5_μm_thick_by_direct_absorption_percent": 0.0}, "ground_state": {"method": "r²SCAN", "program": "dft", "energy_above_hull_meV_per_atom": 0, "magnetic_order": "none"}, "notes_on_the_results": {"notes": ["Every transition is moved up by 0.59 eV, which without the coupling would make the least direct gap 4.40 eV, as in HSE06. The coupling narrows r²SCAN's least direct gap by 0.41 eV, to 3.41 eV, which the shift makes 4.00 eV. It narrows r²SCAN's band gap by 0.37 eV, and the same change turns the 4.28 eV in HSE06 into 3.91 eV.", "The polarisations' onsets lie close together: their spread, from where one reaches 1 per μm to where all do, is 0.01 eV.", "Up to 11 eV, the mean ε₂, smoothed, has peaks of 5.2 at 5.2 eV, 5.4 at 6.8 eV and 2.7 at 10.0 eV.", "Without the coupling, by the same functional and shift, absorption would reach 1 per μm at 4.40 eV, which is 0.12 eV above its band gap of 4.28 eV; the spread between polarisations would be 0.32 eV; the index at 589 nm would be 2.07; the Abbe number would be 21.0; a film's efficiency would be 0.0%."]}, "run_times": {"this_property": ["r²SCAN single point, 2 runs (7 atoms): 4 s (288 k-points) and 7 s (100 k-points) on 4 vCPUs (AMD EPYC).", "HSE06 single point with band energies (7 atoms, 36 k-points, bands at 1 k-point): 9 s on 16 vCPUs (AMD EPYC).", "r²SCAN+SOC single point with band energies (7 atoms, 100 k-points, with a search for the band edges): 26 s on 16 vCPUs (AMD EPYC).", "r²SCAN+SOC single point with independent-particle optics (7 atoms, 144 k-points, 3,888-point k-mesh for the optics, 58 empty bands): 4.2 min on 16 vCPUs (AMD EPYC).", "r²SCAN single point with independent-particle optics (7 atoms, 144 k-points, 3,888-point k-mesh for the optics, 29 empty bands): 36 s on 16 vCPUs (AMD EPYC).", "r²SCAN single point with independent-particle optics (7 atoms, 144 k-points, 29 empty bands): 5.7 min on 4 vCPUs (AMD EPYC).", "Together these used 1.8 vCPU-hours."]}}